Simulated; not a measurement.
{"formula": "Y3WO7", "space_group": "C222_1", "property": "band gap and magnetic moments under pressure", "method": {"name": "r²SCAN+U (U = 3 eV on W), from cells of slightly less and more volume with the shape and atoms relaxed, at 0 K", "program": "dft", "known_error": "In our tests of r²SCAN on nine mostly stiff crystals without moments, the gap's dE/d ln V was on average 1.0 eV from the measured one and its dE/dP 7 meV per GPa, though a soft crystal's error per GPa can be many times that, and those tests say nothing of a magnet's slopes."}, "notes": ["The slopes leave out spin–orbit coupling, which can change them.", "The remaining notes are on the crystal's structure and ground state.", "The gap in r²SCAN+U may be too narrow, but a U on Mo or W can also open a gap in a crystal that is really a metal.", "The magnetic orders were compared without spin–orbit coupling, which is strong on W, and can change which is lowest.", "r²SCAN+U can choose the wrong magnetic order, or give one to a crystal that really has none.", "A U can give moments to a compound with one d electron that really has none, as it does the metal SrVO₃, and VO₂, whose ions really pair."], "caution": "The crystal's structure or ground state is in some doubt; see the notes after the results.", "values": {"gap_slope_with_pressure_meV_per_GPa": null, "gap_slope_with_log_volume_eV": null, "least_direct_gap_slope_with_log_volume_eV": null, "log_moment_slope_with_log_volume": null, "hydrostatic_bulk_modulus_GPa": null}, "structure": {"cell": {"a": 7.409, "b": 10.46, "c": 7.416}, "sites": [["Y", "4a", 0.0027, 0, 0], ["Y", "8c", 0.2332, 0.2659, 0.7504], ["W", "4a", 0.5001, 0, 0], ["O", "4b", 0, 0.1312, 0.25], ["O", "4b", 0, 0.5736, 0.25], ["O", "4b", 0, 0.864, 0.25], ["O", "8c", 0.1972, 0.3771, 0.029], ["O", "8c", 0.1988, 0.3775, 0.4718]], "relaxed_in": "r²SCAN+U (U = 3 eV on W)", "starting_structure": "a calculated one from the Alexandria database"}, "ground_state": {"method": "r²SCAN+U", "program": "dft", "energy_above_hull_meV_per_atom": 15, "band_gap_eV": 1.49, "band_gap_with_spin_orbit_eV": 1.48, "magnetic_order": "ferromagnetic", "kind_of_order_is_decided_in_this_method": false}, "notes_on_the_results": {"notes": ["Under pressure the cell's shape doesn't follow smoothly, so the numbers that follow may be far off, and don't count as results. With 2% less and more volume (steps of 0.02 in ln V), and the shape and atoms relaxed, in the same magnetic order, the pressure changes by +3.69 and −2.75 GPa, which is a bulk modulus of 161 GPa. Each 1% of volume changes a by 0.45%, b by 0.30% and c by 0.24%. The r²SCAN+U gap changes by −2 meV when squeezed and by −34 meV when stretched. Those make no single slope. The squeezed side alone gives a dE/d ln V of 0.12 eV and the stretched side −1.72, and neither counts as a result. The least direct gap changes by −3 meV when squeezed and by −34 meV when stretched. Those make no single slope. The squeezed side alone gives a dE/d ln V of 0.14 eV and the stretched side −1.71, and neither counts as a result. The integral of the spin density's size, which is 0.10 μB per atom, changes by −0.19% when squeezed and by +0.21% when stretched, so d ln m/d ln V is 0.10. The net moment doesn't change.", "The remaining notes are on the crystal's structure and ground state.", "The crystal's structure is within 0.1 Å of space group Cmcm.", "The lowest calculated mixture of competing phases rests on the fitted energy of W, with which that metal's compounds are usually off by 0.1 eV for each of its atoms, and seldom by over 0.3. Alloys and other metal-rich compounds of W are left out in r²SCAN+U, and one of them might lower the mixture.", "The magnetic order is undecided, since the lowest states are too close to rank with confidence.", "The gap depends on the order: in r²SCAN+U and on the same k-points, another state, with opposed spins and no net moment, has a gap that is 0.16 eV wider."]}, "run_times": {"this_property": ["r²SCAN+U relaxation in a fixed cell, 8 runs (22 atoms, 128 k-points, spin-polarised): from 22 s (1 step) to 84 s (6 steps) on 16 vCPUs (AMD EPYC), summing to 7.9 min.", "r²SCAN+U single point with band energies, 3 runs (22 atoms, 128 k-points, bands at 38 k-points, spin-polarised): 31 to 37 s each on 16 vCPUs (AMD EPYC), summing to 1.7 min.", "Together these used 2.5 vCPU-hours."]}}